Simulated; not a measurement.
{"formula": "Al5As3S3", "space_group": "Pmm2", "property": "band gap", "method": {"name": "HSE06, without phonons or spin–orbit coupling, but for the values that name the coupling", "program": "dft", "known_error": "In our tests on 150 semiconductors to which it gave 1 to 4 eV, HSE06 missed the measured gap by 0.3 eV on average, and was up to about 1 eV too narrow in ionic ones."}, "structure": {"cell": {"a": 3.878, "b": 11.617, "c": 5.583}, "sites": [["Al", "1a", 0, 0, 0], ["Al", "2g", 0, 0.3462, 0.0311], ["Al", "2h", 0.5, 0.1755, 0.5045], ["As", "1c", 0.5, 0, 0.2621], ["As", "2g", 0, 0.178, 0.7641], ["S", "1b", 0, 0.5, 0.8066], ["S", "2h", 0.5, 0.3367, 0.2687]], "relaxed_in": "r²SCAN", "starting_structure": "a calculated one, made by putting other elements into a structure from the Materials Project or the Crystallography Open Database and relaxing it with the learned potential PET-OMat"}, "values": {"band_gap_eV": 2.3, "gap_type": "direct", "valence_top_at": "Γ", "conduction_bottom_at": "Γ", "least_direct_gap_eV": 2.3, "band_gap_with_spin_orbit_eV": 2.29}, "ground_state": {"method": "r²SCAN", "program": "dft", "energy_above_hull_meV_per_atom": 25, "band_gap_eV": 1.97, "magnetic_order": "none"}, "notes_on_the_results": {"notes": ["The gap with spin–orbit coupling is HSE06's, less the 0.01 eV that the coupling takes from the gap in r²SCAN on this structure."]}, "run_times": {"this_property": ["HSE06 single point with band energies (11 atoms, 32 k-points, bands at 5 k-points): 21 s on 16 vCPUs (AMD EPYC).", "r²SCAN+SOC single point with band energies (11 atoms, 32 k-points, with a search for the band edges over many further k-points): 47 s on 16 vCPUs (AMD EPYC).", "Together these used 18 vCPU-minutes.", "Of these, the runs added for a study of the band edges with spin–orbit coupling (methods run: r²SCAN+SOC) used 13 vCPU-minutes.", "A calculation may also rest on runs that weren't added for it."]}}